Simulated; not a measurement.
{"formula": "La5PtGa2", "space_group": "Pbam", "property": "electric field gradients and quadrupole couplings", "method": {"name": "r²SCAN", "program": "dft", "known_error": "These runs use's own PAW data, which differ from the ground state's."}, "notes": ["The gradients are for atoms at rest. Vzz is the tensor's principal value of largest size. A coupling is the size of eQVzz/h, for the isotope's tabulated quadrupole moment Q (Stone, IAEA, INDC(NDS)-0833, 2021). A site's number counts its element's sites in the structure's order.", "Spin–orbit coupling is left out, which can move the gradients at and beside Pt. In our tests it moved some heavy elements' by next to nothing, and Bi's in Bi₂Se₃ by over half.", "At La1, La2, La3 and Ga, a coarser mesh of k-points may change the gradient by up to a quarter, or by 0.04 × 10²¹ V/m² where it is small.", "We haven't compared a gradient at Pt with measurement, so the known error doesn't cover it."], "structure": {"cell": {"a": 7.888, "b": 12.689, "c": 4.808}, "sites": [["La", "2a", 0, 0, 0], ["La", "4g", 0.1507, 0.2906, 0], ["La", "4h", 0.1851, 0.5781, 0.5], ["Pt", "2c", 0, 0.5, 0], ["Ga", "4h", 0.071, 0.8336, 0.5]], "relaxed_in": "r²SCAN", "starting_structure": "a calculated one from the Alexandria database"}, "values": {"sites": {"La1": {"Vzz_1e21_V_per_m2": 20.8, "asymmetry": 0.06, "isotope": "139La", "quadrupole_coupling_size_MHz": 103, "highest_NQR_line_MHz": 22.2}, "La2": {"Vzz_1e21_V_per_m2": 13.0, "asymmetry": 0.1, "isotope": "139La", "quadrupole_coupling_size_MHz": 64.7, "highest_NQR_line_MHz": 13.9}, "La3": {"Vzz_1e21_V_per_m2": 6.72, "asymmetry": 0.3, "isotope": "139La", "quadrupole_coupling_size_MHz": 33.5, "highest_NQR_line_MHz": 7.11}, "Pt": {"Vzz_1e21_V_per_m2": 16.9, "asymmetry": 0.74, "Vzz_axis": "towards a neighbouring La"}, "Ga": {"Vzz_1e21_V_per_m2": 2.66, "asymmetry": 0.45, "isotope": "69Ga", "quadrupole_coupling_size_MHz": 11.0, "highest_NQR_line_MHz": 5.67}}}, "ground_state": {"method": "r²SCAN", "program": "dft", "energy_above_hull_meV_per_atom": 33, "magnetic_order": "none"}, "notes_on_the_results": {"notes": ["By Löwdin's projections in the DFT code, Pt's d orbitals hold 8.89 electrons, and dxy + dx²−y² − (dxz + dyz)/2 − dz² is +0.05, with z along the axis of Vzz. These counts move charge from anions to cations, so they compare only between sites with like neighbours, and to about 0.03 electron. A positive imbalance makes Vzz more positive, but uneven p orbitals, which aren't counted, often outweigh it.", "The gradient at Pt is what is left of large parts that cancel."]}, "run_times": {"this_property": ["r²SCAN single point with electric field gradients (16 atoms, 400 k-points): 4.2 min on 4 vCPUs (Intel Xeon).", "r²SCAN single point with electric field gradients on a coarser k-mesh as a check (16 atoms, 192 k-points): 2.7 min on 4 vCPUs (Intel Xeon).", "r²SCAN single point (16 atoms, 192 k-points): 31 s on 16 vCPUs (AMD EPYC).", "Together these used 36 vCPU-minutes."]}}